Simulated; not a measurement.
{"formula": "Rb4AgAuAs2", "space_group": "C2/m", "property": "refractive index and optical absorption", "method": {"name": "r²SCAN+rVV10 by independent particles, moved to HSE06's gap, without excitons, local fields, phonons or spin–orbit coupling", "program": "dft", "known_error": "In our tests on 54 crystals with direct gaps over 1.2 eV, it missed the refractive index measured below the gap by 3% on average, while Abbe numbers were about a quarter too high, and absorption near the edge was often only half the measured."}, "notes": ["If p, d or f levels of Au form a band edge, spin–orbit coupling mixes them, which can brighten a weak or forbidden transition, though not one that parity forbids, and can shrink the spread between polarisations.", "The onsets share the error of HSE06's gap. In our tests on 80 compounds of Cu or Ag, HSE06 missed the measured gap by 0.35 eV on average, and was usually too narrow.", "The remaining notes are on the crystal's structure and ground state.", "The gap in r²SCAN+rVV10 is typically 20 to 30% too narrow, by our tests."], "caution": "Some of these results are doubtful; see the notes after them.", "values": {"refractive_index_at_long_wavelengths": 2.57, "electronic_permittivity": 6.62, "refractive_index_at_589_nm": 3.21, "refractive_index_at_589_nm_by_polarisation": {"along b": 2.64, "at 32° from a": 3.28, "at 33° from c": 3.61}, "birefringence_at_long_wavelengths": 0.522, "birefringence_at_589_nm": 0.97, "abbe_number": null, "onset_of_direct_absorption_at_1_per_μm_eV": 2.17, "onset_above_band_gap_eV": 0.49, "onset_of_direct_absorption_at_10_per_μm_eV": 2.41, "direct_absorption_at_589_nm_per_μm": 0.48, "efficiency_of_an_ideal_solar_cell_0.5_μm_thick_by_direct_absorption_percent": 18.8}, "structure": {"cell": {"a": 7.908, "b": 10.367, "c": 6.204, "beta": 90.46}, "sites": [["Rb", "8j", 0.1466, 0.3292, 0.7468], ["Ag", "2a", 0, 0, 0], ["Au", "2c", 0, 0, 0.5], ["As", "4i", 0.2512, 0, 0.7492]], "relaxed_in": "r²SCAN+rVV10", "starting_structure": "a calculated one from the Open Quantum Materials Database"}, "ground_state": {"method": "r²SCAN+rVV10", "program": "dft", "energy_above_hull_meV_per_atom": 0, "magnetic_order": "none"}, "notes_on_the_results": {"notes": ["Every transition is moved up by 0.37 eV, which makes the least direct gap 1.68 eV, as in HSE06. That is also its band gap.", "The transition across r²SCAN+rVV10's least direct gap, at Γ, is weak: its Kane energy 2|p|²/m is 0.31 eV, as a mean over polarisations. The first transition at that point whose mean Kane energy is 1 eV or more lies 0.51 eV higher.", "Direct absorption that is under 1 per μm, but can still matter in a thick piece, begins at the least direct gap of 1.68 eV.", "Some polarisation reaches 1 per μm at 1.73 eV, and at 2.20 eV all of them do, a spread of 0.46 eV. The first polarisation lies along b and the last nearly perpendicular to the bc plane, 90° apart. In between, the strongest absorption falls back to 1.2 per μm, at 2.12 eV.", "Up to 9 eV, the mean ε₂, smoothed by 0.1 eV, has peaks of 7.9 at 2.6 eV and 11 at 3.5 eV.", "Light of 589 nm lies above the direct gap, so the index there is the real part of a complex one, which we haven't tested and which can change fast with the wavelength. The mean index rises by 0.7032 from 656 to 486 nm, for an Abbe number of 3.1, which doesn't count, since the crystal absorbs at or near those wavelengths.", "Sunlight (AM1.5G) offers 23.1 mA/cm² above the band gap of 1.68 eV, of which a film 500 nm thick on a mirror, with no reflection at its front, absorbs 14.9. With only the radiative loss of a perfect absorber with that gap, a film's efficiency would be 18.8%.", "Spin–orbit coupling, which is left out, narrows the least direct gap by 0.05 eV, and may move the onsets by as much."]}, "run_times": {"this_property": ["HSE06 single point with band energies (8 atoms, 64 k-points, bands at 1 k-point): 20 s on 16 vCPUs (AMD EPYC).", "r²SCAN+rVV10 single point with independent-particle optics (8 atoms, 72 k-points, 36-point k-mesh for the optics, 97 bands, k·p interpolation between the k-points): 40 s on 4 vCPUs (AMD EPYC).", "r²SCAN+rVV10 single point with independent-particle optics (8 atoms, 72 k-points, 1 k-point for the optics, 14 empty bands): 24 s on 4 vCPUs (AMD EPYC).", "Together these used 9.6 vCPU-minutes."]}}